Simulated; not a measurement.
{"formula": "Sr2AgGaF8", "space_group": "C2/m", "property": "effective masses", "method": {"name": "r²SCAN without spin–orbit coupling or phonons, as the bare bands' conductivity masses, averaged over each edge's carriers at 300 K", "program": "The DFT code and BoltzTraP2 26.3.1", "known_error": "We have no test on bands as narrow as its holes', whose masses depend strongly on the functional, and whose real carriers often hop as small polarons, while in our tests the electrons' masses of 12 semiconductors were 8% off HSE06's."}, "notes": ["A carrier's mass is the harmonic mean over directions.", "The distance to the next band is the least at one k-point, among the states within 0.1 eV of the edge.", "Coordinates of k are in the reciprocal axes of the conventional cell.", "The remaining notes are on the crystal's structure and ground state.", "r²SCAN puts Cu's and Ag's filled d levels too high, so such a compound's gap is typically 1 to 2 eV too narrow, and can close."], "values": {"electron_mass_mₑ": 0.67, "electron_masses_by_direction_mₑ": {"along a": 0.55, "normal to the ab plane": 0.75, "along b": 0.76}, "electron_density_of_states_mass_mₑ": 0.67, "effective_density_of_conduction_states_at_300_K_per_cm3": 1.4e+19, "conduction_bottom_at": "Γ", "distance_to_the_next_conduction_band_eV": 2.66, "hole_mass_mₑ": 5.1, "hole_masses_by_direction_mₑ": {"along a": 2.1, "normal to the ab plane": 12, "along b": 45}, "hole_density_of_states_mass_mₑ": 9.9, "effective_density_of_valence_states_at_300_K_per_cm3": 7.9e+20, "valence_top_at": "zone-boundary point k = (0.5, 0.5, −0.5)", "distance_to_the_next_valence_band_eV": 0.91}, "structure": {"cell": {"a": 6.766, "b": 7.096, "c": 7.748, "beta": 94.69}, "sites": [["Ag", "2a", 0, 0, 0], ["Sr", "4i", 0.4431, 0, 0.7393], ["Ga", "2c", 0, 0, 0.5], ["F", "4i", 0.2694, 0, 0.4502], ["F", "4i", 0.3109, 0, 0.0188], ["F", "8j", 0.067, 0.1801, 0.6774]], "relaxed_in": "r²SCAN", "starting_structure": "a calculated one from the Alexandria database"}, "ground_state": {"method": "r²SCAN", "program": "dft", "energy_above_hull_meV_per_atom": 59, "magnetic_order": "none"}, "run_times": {"this_property": ["r²SCAN single point with band energies, 5 runs (12 atoms, 75 k-points): from 8 s (bands at 88 k-points) to 14 s (bands at 320 k-points) on 16 vCPUs (AMD EPYC), summing to 54 s.", "BoltzTraP2, band interpolation and Boltzmann transport (12 atoms, 2 bands, 512 irreducible k-points): 5 s on 4 vCPUs (AMD EPYC).", "Together these used 15 vCPU-minutes."]}}